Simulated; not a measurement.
{"title": "Co-reactant's ligand exchange, on α-cristobalite SiO₂(101) with 4.9 single silanols per nm²: first Mn(iPr-amd)₂ binds at O–H and loses iPr-amd as HiPr-amd; and in this step H₂ replaces the grafted group's iPr-amd with H, releasing HiPr-amd", "sort": "co-reactant's ligand exchange", "process": "Steps of this sort occur in a co-reactant's half-cycle of atomic layer deposition. These molecules and this surface are one of many combinations that were calculated for comparison, and need not be a working process.", "equation": "O–Mn(iPr-amd)* + H₂ → O–MnH* + HiPr-amd", "notation": "A star marks what is bound to the surface. The atoms before a grafted atom count the surface's hydrogens that its ligands have taken, and it may be bonded to more. iPr-amd is N,N'-diisopropylacetamidinato.", "surface": "α-cristobalite SiO₂(101) with 4.9 single silanols per nm², carrying the product of O–H* + Mn(iPr-amd)₂ → O–Mn(iPr-amd)* + HiPr-amd. Its Mn atom is bonded to one O and one OH of the face's own", "molecules": ["Mn(iPr-amd)₂, bis(N,N'-diisopropylacetamidinato)manganese", "H₂, hydrogen", "HiPr-amd, N,N'-diisopropylacetamidine"], "series": [{"series": "on α-cristobalite SiO₂(101) with 4.9 single silanols per nm²: first M(iPr-amd)₂ binds at O–H and loses iPr-amd as HiPr-amd; and in this step H₂ replaces the grafted group's iPr-amd with H, releasing HiPr-amd", "what_changes": "the central atom M", "here": "Mn"}, {"series": "on α-cristobalite SiO₂(101) with 4.9 single silanols per nm²: first MnL₂ binds at O–H and loses L as HL; and in this step H₂ replaces the grafted group's L with H, releasing HL", "what_changes": "the ligand L", "here": "iPr-amd"}, {"series": "on α-cristobalite SiO₂(101) with 4.9 single silanols per nm²: first Mn(iPr-amd)₂ binds at O–H and loses iPr-amd as HiPr-amd; and in this step HY replaces the grafted group's iPr-amd with Y, releasing HiPr-amd", "what_changes": "the molecule HY", "here": "H₂"}], "method": {"slab": "The slab was cut from the bulk crystal, with two sheets of tetrahedra. Its lowest layers are held at the bulk's places, and their cut bonds are capped with H. Its top was annealed with the learned potential PET-MAD-S 1.6, and r²SCAN+rVV10 then chose among several forms. The cell has r²SCAN+rVV10's own lattice constants. For this record DFT relaxed all but the 40 held atoms of the slab's 139 (MnSi₃₂C₈H₃₂N₂O₆₄), in a periodic cell of 12.86 by 12.86 Å at 99° (1.63 nm²) that is 25 Å high.", "dft": "Plane-wave PAW DFT in our DFT code, with a cutoff of 540 eV (around which the plane waves fade out), the Γ point alone, Gaussian smearing of 0.01 eV and a dipole correction. Each gas is one molecule in a box, at the same cutoff. Structures were converged on r²SCAN+rVV10's own forces, to 0.03 eV/Å unless a doubt says otherwise, by our optimiser, in which a learned potential only chooses the next point. Each energy is then a single point with a search for lower electronic states, magnetic ones included. The values in HSE06-D3(BJ), rev-vdW-DF2, RPBE and ωB97M-V are such single points on r²SCAN+rVV10's structures, and not those methods' own minima or saddles. RPBE has no dispersion term, so can put a state that dispersion binds, as it does a large adsorbed molecule, far too high.", "search": "Paths were searched with the potential PET-MAD (PET-MAD-S 1.6, learned from r²SCAN without spin), with D3(BJ) added. From 2 choices of reacting atoms it relaxed 209 poses with the bonds half made, tried to climb from 21 of them to saddles, and drove the bonds from 20 other starts, and found 21 paths, repeats included. A second learned potential made 127 further searches for saddles and relaxed 200 poses of the adsorbed gas. The path that is given began as the second potential's proposal. 8 of the lowest paths were then tried in DFT. The record gives one that runs downhill from the gas if there is one, and otherwise the lowest, preferring those without side reactions. Each saddle has a negative curvature in DFT, and was followed down on both sides. A lower path, or another reaction altogether, may exist. Any barrier between the gas and the path's start wasn't searched for in DFT.", "zero_point_terms": "They are harmonic, from the vibrations of 13 atoms at and around the reacting bonds, with all the others held. Each is for r²SCAN+rVV10's own states, and needn't suit a method whose value is between others. None is given for a value whose free molecule isn't wholly among those atoms.", "warnings": "The optimiser's points go through the program's interface for dynamics, which can warn of a trajectory's energy whenever the search jumps to an unrelated structure. A real change of electronic state at a given structure shows against its single point, and is then listed as a doubt."}, "known_errors": ["This sort of step missed our check against measurements. Against 4 measured apparent activation energies, of silanes with silica's OH and of water with Al–CH₃, with zero-point terms added, r²SCAN+rVV10 was off by 0.27 eV on average (31% of their mean size), and too low in 2. On the same structures the error was 0.26 eV (30%) in HSE06-D3(BJ), 0.28 eV (33%) in rev-vdW-DF2, 0.48 eV (56%) in RPBE. Of 5 differences over 0.3 eV between those cases, r²SCAN+rVV10 had the right sign in 3, and was off by 0.45 eV (55%) on average. One reference was measured in supercritical CO₂, and one is our slope through two measured rates. No barrier of a metal precursor, or on a nitride, was checked. As a rough test of energies, one molecule's ligand exchanges in r²SCAN+rVV10 released this share of a whole cycle's measured heat, which includes the film's condensation: 72% for Al₂O₃.", "In 97 random steps of this kind, searched with one potential, a second search with twice the tries found a path more than 0.1 eV lower, or one with no barrier, in 16, where barriers averaged 0.9 eV. Three slower ones hadn't ended, and neither search can find a mechanism that wasn't among its routes.", "On our structures, mostly of non-metals, VASP's single points repeated 133 of r²SCAN+rVV10's barriers to 0.008 eV on average (1% of their mean size), and 159 reaction energies to 0.012 eV (1%). A finer k-mesh moved such values by under 0.01 eV on average (under 1%), and by 0.17 eV at most.", "Energies are electronic ones, extrapolated to no smearing, with no zero-point, thermal or entropy terms and no spin–orbit coupling. They hold for this slab and coverage, and the slab's size wasn't varied for this case."], "doubts": ["Some of these results are doubtful; see the notes after them."], "reacting_bonds": {"site_and_mechanism": "at the grafted Mn, with the molecule's hydrogen going straight to the iPr-amd", "bonds_to_form": ["H141–N116", "Mn112–H140"], "bonds_to_break": ["H140–H141"], "bonds_free_to_break_or_stay": ["Mn112–N116", "Mn112–N119"]}, "outcome": "One saddle was found on the path. The path's largest rise is from the adsorbed complex to the products apart.", "values": [{"quantity": "barrier", "definition": "The energy of the saddle less that of the adsorbed complex. The path itself starts 0.35 eV above the latter, and no barrier between those two was calculated.", "eV": {"r²SCAN+rVV10": 1.04, "HSE06-D3(BJ)": 1.03, "rev-vdW-DF2": 0.95, "RPBE": 0.92, "ωB97M-V": 1.2}, "agreement": "The slab's 4 methods with dispersion span 0.25 eV, or 24% of r²SCAN+rVV10's value.", "zero_point_term_to_add_eV": {"r²SCAN+rVV10": 0.03}}, {"quantity": "saddle's energy from the gas", "definition": "The energy of the saddle less that of the reactants apart. It's negative where the saddle lies below the gas's level.", "eV": {"r²SCAN+rVV10": 0.96, "HSE06-D3(BJ)": 0.93, "rev-vdW-DF2": 0.9, "RPBE": 0.96, "ωB97M-V": 1.09}, "agreement": "The slab's 4 methods with dispersion agree on the sign, and span 0.19 eV, or 20% of r²SCAN+rVV10's value. RPBE, without dispersion, has the same sign as r²SCAN+rVV10.", "zero_point_term_to_add_eV": {"r²SCAN+rVV10": 0.1}}, {"quantity": "reverse barrier", "definition": "The energy of the saddle less that of the path's end.", "eV": {"r²SCAN+rVV10": 0.89, "HSE06-D3(BJ)": 0.99, "rev-vdW-DF2": 0.83, "RPBE": 0.81, "ωB97M-V": 1.12}, "agreement": "The slab's 4 methods with dispersion span 0.29 eV, or 33% of r²SCAN+rVV10's value.", "zero_point_term_to_add_eV": {"r²SCAN+rVV10": -0.13}}, {"quantity": "largest rise", "definition": "Each method's own largest rise from one state to a later one, between the reactants and the products, among the states that it calculated. In r²SCAN+rVV10 it's from the adsorbed complex to the products apart.", "eV": {"r²SCAN+rVV10": 1.6, "HSE06-D3(BJ)": 1.55, "rev-vdW-DF2": 1.51, "RPBE": 0.96, "ωB97M-V": 1.57}, "agreement": "The slab's 4 methods with dispersion span 0.09 eV, or 6% of r²SCAN+rVV10's value."}, {"quantity": "adsorption energy", "definition": "The energy of the adsorbed complex less that of the reactants apart. It's negative where the gas binds, before it reacts. Only places near the reacting sites were searched.", "eV": {"r²SCAN+rVV10": -0.08, "HSE06-D3(BJ)": -0.1, "rev-vdW-DF2": -0.05, "RPBE": 0.04, "ωB97M-V": -0.1}, "agreement": "The slab's 4 methods with dispersion agree on the sign, and span 0.05 eV. RPBE, without dispersion, has the opposite sign to r²SCAN+rVV10.", "zero_point_term_to_add_eV": {"r²SCAN+rVV10": 0.07}}, {"quantity": "reaction energy", "definition": "The energy of the products apart less that of the reactants apart. It's negative where the step releases energy. The surface after was relaxed from this path's end, and may not be in its lowest form.", "eV": {"r²SCAN+rVV10": 1.52, "HSE06-D3(BJ)": 1.45, "rev-vdW-DF2": 1.46, "RPBE": 0.55, "ωB97M-V": 1.46}, "agreement": "The slab's 4 methods with dispersion agree on the sign, and span 0.07 eV, or 5% of r²SCAN+rVV10's value. RPBE, without dispersion, has the same sign as r²SCAN+rVV10."}, {"quantity": "reaction energy before anything leaves", "definition": "The energy of the path's end less that of the reactants apart.", "eV": {"r²SCAN+rVV10": 0.06, "HSE06-D3(BJ)": -0.06, "rev-vdW-DF2": 0.06, "RPBE": 0.15, "ωB97M-V": -0.02}, "agreement": "The slab's 4 methods with dispersion disagree on the sign, and span 0.12 eV. RPBE, without dispersion, has the same sign as r²SCAN+rVV10.", "zero_point_term_to_add_eV": {"r²SCAN+rVV10": 0.23}}, {"quantity": "desorption energy of what leaves", "definition": "The energy of the products apart less that of the path's end. It includes the surface's relaxation afterwards, and no barrier to it was searched for.", "eV": {"r²SCAN+rVV10": 1.45, "HSE06-D3(BJ)": 1.51, "rev-vdW-DF2": 1.4, "RPBE": 0.4, "ωB97M-V": 1.49}, "agreement": "The slab's 4 methods with dispersion agree on the sign, and span 0.11 eV, or 8% of r²SCAN+rVV10's value. RPBE, without dispersion, has the same sign as r²SCAN+rVV10."}], "rate_constants": {"about": "log₁₀ of rates in s⁻¹ over one saddle at one site, by harmonic transition-state theory. Each takes its method's energies, and r²SCAN+rVV10's quantum vibrations of the atoms that the zero-point terms cover, with those under 50 cm⁻¹ raised to that. The spread is that of the methods with dispersion. It isn't the whole error, since tunnelling, other paths, anharmonic motion and the other atoms' entropy are left out. None is given where a barrier is too low for the theory, or from a molecule that the method binds by under 3kT. They haven't been checked against measurements, and aren't rates of growth or etching.", "tables": [{"of": "From the gas over the saddle. It's for a free site and an ideal gas at 1 Torr, and holds while adsorbed molecules mostly desorb again. None is given where they would mostly fill the site. The products lie above this saddle, so the whole step can be far slower.", "rates": [{"celsius": 100, "log10_per_second": {"r²SCAN+rVV10": -9.7, "HSE06-D3(BJ)": -9.3, "rev-vdW-DF2": -8.8, "RPBE": -9.7, "ωB97M-V": -11.5}, "spread_in_decades": 2.7}, {"celsius": 200, "log10_per_second": {"r²SCAN+rVV10": -6.8, "HSE06-D3(BJ)": -6.5, "rev-vdW-DF2": -6.2, "RPBE": -6.9, "ωB97M-V": -8.3}, "spread_in_decades": 2.1}, {"celsius": 300, "log10_per_second": {"r²SCAN+rVV10": -5.0, "HSE06-D3(BJ)": -4.8, "rev-vdW-DF2": -4.4, "RPBE": -5.0, "ωB97M-V": -6.2}, "spread_in_decades": 1.8}, {"celsius": 400, "log10_per_second": {"r²SCAN+rVV10": -3.7, "HSE06-D3(BJ)": -3.5, "rev-vdW-DF2": -3.2, "RPBE": -3.7, "ωB97M-V": -4.7}, "spread_in_decades": 1.5}]}, {"of": "Backwards from the path's end over the saddle. The molecule can desorb instead, so this doesn't rank gases by how readily they react.", "rates": [{"celsius": 100, "log10_per_second": {"r²SCAN+rVV10": 2.5, "HSE06-D3(BJ)": 1.2, "rev-vdW-DF2": 3.3, "RPBE": 3.6, "ωB97M-V": -0.5}, "spread_in_decades": 3.8}, {"celsius": 200, "log10_per_second": {"r²SCAN+rVV10": 4.7, "HSE06-D3(BJ)": 3.7, "rev-vdW-DF2": 5.4, "RPBE": 5.6, "ωB97M-V": 2.4}, "spread_in_decades": 3.0}, {"celsius": 300, "log10_per_second": {"r²SCAN+rVV10": 6.2, "HSE06-D3(BJ)": 5.3, "rev-vdW-DF2": 6.7, "RPBE": 6.9, "ωB97M-V": 4.2}, "spread_in_decades": 2.5}, {"celsius": 400, "log10_per_second": {"r²SCAN+rVV10": 7.2, "HSE06-D3(BJ)": 6.5, "rev-vdW-DF2": 7.7, "RPBE": 7.8, "ωB97M-V": 5.5}, "spread_in_decades": 2.2}]}]}, "notes": ["A separate search over sites and conformers found no product of this equation alone that lies more than 0.05 eV below this path's."], "states": {"about": "All of these are r²SCAN+rVV10's, unless a key names another method. An atom's number is its place in the cell, and a bonded neighbour is any atom within about 1.3 times the sum of the covalent radii, which at a saddle can be a mere contact. Energies count from the surface before the step, with any arriving gas far away. An imaginary wavenumber is from DFT's curvature along a direction that the optimiser's model gave, so its size is a lower limit. Stiff vibrations are the harmonic ones above 1300 cm⁻¹, of the atoms around the reacting bonds alone. Atoms' moments are Hirshfeld's. A slab's gap and edges are those of the whole thin slab at its k-points, surface states and underside included, so they aren't the material's own. Where a molecule has no bound empty level, its LUMO is a state of its box. The dipole is the whole cell's, and is positive where its positive end is on top.", "in_order": [{"state": "the surface before the step", "is": "a minimum", "lengths_Å": {"Mn112–N116": 2.12, "Mn112–N119": 2.11}, "stiff_vibrations_per_cm": [1328, 1339, 1418, 1496, 2944, 2988, 3757], "bonded_neighbours_Å": {"Mn112": "O105 1.93, O98 2.24, N119 2.11, N116 2.12", "N116": "C117 1.35, C114 1.47, Mn112 2.12", "N119": "C117 1.32, C120 1.46, Mn112 2.11"}, "bader_charges_e": {"Mn112": 1.44, "N116": -1.3, "N119": -1.33}, "moments_muB": {"cell": 5.0, "Mn112": 4.6}, "gap_eV": {"r²SCAN+rVV10": 3.19, "HSE06-D3(BJ)": 4.58}, "band_edges_from_the_vacuum_eV": {"r²SCAN+rVV10": {"highest_filled": -4.6, "lowest_empty": -1.41}, "HSE06-D3(BJ)": {"highest_filled": -5.56, "lowest_empty": -0.98}}, "dipole_e_Å": 0.64}, {"state": "the arriving gas", "is": "a molecule of H₂", "lengths_Å": {"H140–H141": 0.74}, "stiff_vibrations_per_cm": [4432], "bonded_neighbours_Å": {"H140": "H141 0.74", "H141": "H140 0.74"}, "bader_charges_e": {"H140": 0.0, "H141": 0.0}, "homo_lumo_gap_eV": {"r²SCAN+rVV10": 10.91, "HSE06-D3(BJ)": 11.49}}, {"state": "the adsorbed complex", "is": "a minimum off the path, the lowest that was found with the gas whole, which may lie at another site", "energy_eV": -0.08, "lengths_Å": {"H140–H141": 0.75, "H140–Mn112": 2.65, "H141–Mn112": 2.68}, "stiff_vibrations_per_cm": [1328, 1337, 1417, 1501, 2944, 2986, 3754, 4342], "bonded_neighbours_Å": {"Mn112": "O105 1.94, O98 2.24, N116 2.12, N119 2.13", "H140": "H141 0.75", "H141": "H140 0.75"}, "bader_charges_e": {"Mn112": 1.46, "H140": 0.02, "H141": -0.02, "sum over the atoms from the gas": 0.0}, "moments_muB": {"cell": 5.0, "Mn112": 4.58}, "gap_eV": {"r²SCAN+rVV10": 3.22, "HSE06-D3(BJ)": 4.75}, "dipole_e_Å": 0.65}, {"state": "the path's start", "is": "a minimum", "energy_eV": 0.27, "lengths_Å": {"H141–N116": 3.27, "Mn112–H140": 2.46, "H140–H141": 0.75, "Mn112–N116": 2.02, "Mn112–N119": 2.08}, "other_bonds_since_the_reactants": "O98–Mn112 parted"}, {"state": "the saddle", "is": "a saddle", "energy_eV": 0.96, "lengths_Å": {"H141–N116": 1.37, "Mn112–H140": 1.85, "H140–H141": 1.01, "Mn112–N116": 2.33, "Mn112–N119": 2.05}, "angles_deg": {"H140–H141–N116": 162, "Mn112–N116–H141": 54, "H141–H140–Mn112": 76, "N116–Mn112–H140": 67, "N119–Mn112–H140": 97}, "imaginary_wavenumber_per_cm": 1072, "bonded_neighbours_Å": {"Mn112": "H140 1.85, H141 1.88, O105 1.92, N119 2.05, N116 2.33", "N116": "C117 1.35, C114 1.46, Mn112 2.33", "N119": "C117 1.32, C120 1.46, Mn112 2.05", "H140": "Mn112 1.85", "H141": "Mn112 1.88"}, "bader_charges_e": {"Mn112": 1.38, "N116": -1.27, "N119": -1.34, "H140": -0.41, "H141": 0.29}, "moments_muB": {"cell": 5.0, "Mn112": 4.56}, "gap_eV": {"r²SCAN+rVV10": 2.86, "HSE06-D3(BJ)": 4.21}, "dipole_e_Å": 0.39, "other_bonds_since_the_reactants": "O98–Mn112 parted"}, {"state": "the path's end", "is": "a minimum", "energy_eV": 0.06, "lengths_Å": {"H141–N116": 1.02, "Mn112–H140": 1.71, "H140–H141": 2.07, "Mn112–N116": 3.1, "Mn112–N119": 2.09}, "bonded_neighbours_Å": {"Mn112": "H140 1.71, O105 1.95, N119 2.09", "N116": "H141 1.02, C117 1.35, C114 1.46", "N119": "C117 1.31, C120 1.47, Mn112 2.09", "H140": "Mn112 1.71", "H141": "N116 1.02"}, "bader_charges_e": {"Mn112": 1.31, "N116": -1.24, "N119": -1.32, "H140": -0.56, "H141": 0.41}, "moments_muB": {"cell": 5.0, "Mn112": 4.64}, "gap_eV": {"r²SCAN+rVV10": 3.0, "HSE06-D3(BJ)": 4.65}, "dipole_e_Å": 0.68, "other_bonds_since_the_reactants": "O98–Mn112 parted"}, {"state": "the surface after the step", "is": "a minimum", "lengths_Å": {"Mn112–H140": 1.69}, "stiff_vibrations_per_cm": [1601, 3724], "bonded_neighbours_Å": {"Mn112": "H140 1.69, O105 1.91, O97 2.26", "H140": "Mn112 1.69"}, "bader_charges_e": {"Mn112": 1.34, "H140": -0.54}, "moments_muB": {"cell": 5.0, "Mn112": 4.71}, "gap_eV": {"r²SCAN+rVV10": 3.61, "HSE06-D3(BJ)": 5.16}, "band_edges_from_the_vacuum_eV": {"r²SCAN+rVV10": {"highest_filled": -6.24, "lowest_empty": -2.63}, "HSE06-D3(BJ)": {"highest_filled": -7.06, "lowest_empty": -1.9}}, "dipole_e_Å": -0.17, "other_bonds_since_the_reactants": "O97–Mn112 formed, and O98–Mn112 parted"}, {"state": "the leaving gas", "is": "a molecule of C₈H₁₈N₂", "lengths_Å": {"H141–N116": 1.01}, "stiff_vibrations_per_cm": [1349, 1366, 1513, 1669, 2943, 3055, 3608], "bonded_neighbours_Å": {"N116": "H141 1.01, C117 1.37, C114 1.46", "N119": "C117 1.28, C120 1.45", "H141": "N116 1.01"}, "bader_charges_e": {"N116": -1.21, "N119": -1.26, "H141": 0.38}, "homo_lumo_gap_eV": {"r²SCAN+rVV10": 4.92, "HSE06-D3(BJ)": 5.2}}]}, "structures": {"about": "Positions in Å of the reacting groups and the atoms that hold them, with the vacuum along +z. The slab is periodic in its plane, so two bonded atoms may be printed a cell apart. The minima and saddles are r²SCAN+rVV10's.", "the path's start": "O105 4.84 11.38 14.12; Mn112 6.02 12.00 15.53; C113 9.55 11.86 15.53; C114 9.03 12.91 16.50; C115 9.49 12.62 17.93; N116 7.58 12.93 16.41; C117 6.80 13.95 16.79; C118 7.32 15.26 17.29; N119 5.51 13.69 16.64; C120 4.46 14.69 16.75; C121 4.31 15.46 15.44; C122 3.16 13.99 17.12; H123 9.18 12.06 14.53; H124 10.64 11.85 15.50; H125 9.20 10.86 15.82; H126 9.43 13.88 16.18; H127 9.12 13.37 18.63; H128 9.12 11.65 18.25; H129 10.58 12.61 17.99; H130 6.96 16.07 16.65; H131 6.94 15.46 18.30; H132 8.40 15.29 17.32; H133 4.71 15.40 17.55; H134 3.50 16.19 15.51; H135 5.22 15.99 15.17; H136 4.06 14.77 14.63; H137 3.25 13.46 18.07; H138 2.92 13.25 16.35; H139 2.34 14.70 17.18; H140 5.49 9.86 16.62; H141 5.92 10.21 17.12", "the saddle": "O105 4.76 11.44 14.15; Mn112 5.54 12.01 15.81; C113 9.40 11.87 15.48; C114 8.99 13.05 16.35; C115 9.62 12.97 17.74; N116 7.53 13.06 16.42; C117 6.78 14.15 16.67; C118 7.35 15.48 17.02; N119 5.48 13.92 16.56; C120 4.46 14.92 16.81; C121 4.14 15.67 15.52; C122 3.22 14.22 17.35; H123 8.94 11.96 14.49; H124 10.49 11.84 15.35; H125 9.09 10.93 15.92; H126 9.32 13.97 15.85; H127 9.33 13.82 18.36; H128 9.31 12.05 18.24; H129 10.71 12.96 17.66; H130 6.80 16.28 16.53; H131 7.28 15.64 18.10; H132 8.40 15.55 16.74; H133 4.81 15.63 17.57; H134 3.32 16.37 15.67; H135 5.00 16.22 15.15; H136 3.83 14.95 14.75; H137 3.45 13.67 18.27; H138 2.85 13.50 16.61; H139 2.42 14.93 17.56; H140 6.34 11.22 17.28; H141 6.98 11.96 17.03", "the path's end": "O105 4.84 11.37 14.16; Mn112 6.34 11.28 15.39; C113 11.19 11.71 15.86; C114 10.41 12.80 16.57; C115 10.61 12.76 18.08; N116 8.99 12.64 16.23; C117 8.00 13.54 16.40; C118 8.36 14.95 16.72; N119 6.76 13.13 16.25; C120 5.65 14.04 16.59; C121 5.13 14.83 15.40; C122 4.53 13.21 17.21; H123 11.07 11.79 14.78; H124 12.25 11.78 16.10; H125 10.84 10.72 16.17; H126 10.74 13.76 16.18; H127 10.05 13.54 18.59; H128 10.30 11.79 18.48; H129 11.67 12.89 18.33; H130 7.72 15.64 16.17; H131 8.24 15.15 17.78; H132 9.40 15.17 16.45; H133 5.99 14.75 17.36; H134 4.40 15.57 15.72; H135 5.94 15.36 14.88; H136 4.64 14.18 14.68; H137 4.88 12.66 18.08; H138 4.14 12.50 16.47; H139 3.70 13.85 17.51; H140 7.44 10.05 15.83; H141 8.69 11.68 16.13"}, "notes_on_the_results": {"doubts": ["Another proposed path, which might be lower, came to nothing in DFT. It reacted in another way first."]}, "run_times": ["search for the lowest product with the learned potential PET-MAD and D3(BJ), 2 runs (141 to 167 atoms): 598 to 1,037 s each on 16 vCPUs (AMD EPYC, Intel Xeon).", "first guesses at the step's saddles with the learned potential PET-MAD and D3(BJ), 2 runs (141 to 167 atoms): 392 to 721 s each on 16 vCPUs (Intel Xeon).", "relaxations with a learned potential, and not DFT, 3 runs (113 to 141 atoms): 24 to 56 s each on one shared H100.", "checks of the proposed structures with the learned potential PET-MAD and D3(BJ), 3 runs (141 to 167 atoms): 223 to 907 s each on 8 vCPUs (AMD EPYC).", "r²SCAN+rVV10 relaxation in our DFT code, with the learned potential PET-MAD choosing the steps, 16 runs (112 to 141 atoms): 32 to 1,007 s each on 16 vCPUs (AMD EPYC, Intel Xeon).", "r²SCAN+rVV10 single point in our DFT code, with a search for lower electronic states, 19 runs (112 to 141 atoms): 43 to 408 s each on 16 vCPUs (AMD EPYC, AMD EPYC 9755, Intel Xeon).", "r²SCAN+rVV10 relaxation of a molecule in our DFT code, with the learned potential PET-MAD choosing the steps (55 atoms): 225 s on 16 vCPUs (AMD EPYC).", "r²SCAN+rVV10 single point of a molecule in our DFT code, with a search for lower electronic states (55 atoms): 365 s on 16 vCPUs (Intel Xeon).", "search for the step's paths with the learned potential PET-MAD and D3(BJ) (141 atoms): 5,941 s on 16 vCPUs (AMD EPYC).", "searches for saddles and their ends with a learned potential, and not DFT, 3 runs (141 atoms): 10 to 105 s each on one shared H100.", "turning groups about their bonds, with no energies: 3 s on 4 vCPUs (AMD EPYC).", "r²SCAN+rVV10 relaxation of a molecule in our DFT code, with the learned potential PET-MAD choosing the steps, 3 runs (2 to 28 atoms): 12 to 62 s each on 8 vCPUs (AMD EPYC).", "r²SCAN+rVV10 single point of a molecule in our DFT code, with a search for lower electronic states, 3 runs (2 to 28 atoms): 14 to 61 s each on 8 vCPUs (AMD EPYC, AMD EPYC 9755).", "r²SCAN+rVV10 search for saddles and their ends in our DFT code, with the learned potential PET-MAD choosing the steps (141 atoms): 6,476 s on 16 vCPUs (AMD EPYC).", "rev-vdW-DF2 single point of a molecule in our DFT code, with a search for lower electronic states, 2 runs (2 to 28 atoms): 13 to 62 s each on 8 vCPUs (AMD EPYC, Intel Xeon).", "RPBE single point of a molecule in our DFT code, with a search for lower electronic states, 2 runs (2 to 28 atoms): 9 to 24 s each on 8 vCPUs (AMD EPYC, Intel Xeon).", "HSE06-D3(BJ) single point of a molecule in our DFT code, with a search for lower electronic states (2 atoms): 14 s on 8 vCPUs (AMD EPYC).", "ωB97M-V single point of a molecule in our DFT code, with a search for lower electronic states (2 atoms): 34 s on 8 vCPUs (AMD EPYC).", "HSE06-D3(BJ) single point of a molecule in our DFT code, with a search for lower electronic states (28 atoms): 18 s on one H100.", "ωB97M-V single point of a molecule in our DFT code, with a search for lower electronic states (28 atoms): 17 s on one H100.", "rev-vdW-DF2 single point in our DFT code, with a search for lower electronic states (139 atoms): 235 s on 16 vCPUs (Intel Xeon).", "RPBE single point in our DFT code, with a search for lower electronic states (139 atoms): 77 s on 16 vCPUs (AMD EPYC 9755).", "HSE06-D3(BJ) single point in our DFT code, with a search for lower electronic states (139 atoms): 700 s on 16 vCPUs (Intel Xeon).", "ωB97M-V single point in our DFT code, with a search for lower electronic states (139 atoms): 2,067 s on 16 vCPUs (Intel Xeon).", "rev-vdW-DF2 single points on 4 structures in our DFT code, with a search for lower electronic states (141 atoms): 280 s on 16 vCPUs (AMD EPYC).", "RPBE single points on 4 structures in our DFT code, with a search for lower electronic states (141 atoms): 218 s on 16 vCPUs (AMD EPYC).", "HSE06-D3(BJ) single points on 4 structures in our DFT code, with a search for lower electronic states (141 atoms): 1,637 s on 16 vCPUs (AMD EPYC).", "ωB97M-V single points on 4 structures in our DFT code, with a search for lower electronic states (141 atoms): 213 s on one H100.", "r²SCAN+rVV10 force constants by finite differences in our DFT code, 5 runs (113 to 141 atoms): 963 to 3,625 s each on 16 vCPUs (AMD EPYC, Intel Xeon).", "r²SCAN+rVV10 force constants by finite differences in our DFT code, 2 runs (2 to 28 atoms): 28 to 804 s each on 8 vCPUs (AMD EPYC, AMD EPYC 9755)."]}